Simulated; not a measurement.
{"formula": "CrSnSbO6", "space_group": "P-31c", "property": "refractive index and optical absorption", "method": {"name": "r²SCAN+U by independent particles, moved to HSE06's gap, without excitons, local fields, phonons or spin–orbit coupling", "program": "dft", "known_error": "We have no test on magnets, and in our tests on 54 other crystals with direct gaps over 1.2 eV, it missed the refractive index measured below the gap by 3% on average."}, "notes": ["In a magnet one shift for all transitions is crude, and those within an ion's own shell, which colour many such crystals, are missing. If p, d or f levels of Sb form a band edge, spin–orbit coupling mixes them, which can brighten a weak or forbidden transition, though not one that parity forbids, and can shrink the spread between polarisations.", "The onsets share the error of HSE06's gap. In our tests on 44 magnetic insulators of 3d metals, HSE06 missed the measured gap, mostly an edge of absorption, by 0.7 eV on average, and was usually too wide.", "The remaining notes are on the crystal's structure and ground state.", "In our tests on oxides, the gap in r²SCAN with a U missed measured ones by 0.5 eV on average, and was about as often too wide as too narrow.", "r²SCAN+U can choose the wrong magnetic order, or give one to a crystal that really has none."], "caution": "Some of these results are doubtful; see the notes after them.", "structure": {"cell": {"a": 5.083, "c": 8.888}, "sites": [["Cr", "2c", "1/3", "2/3", 0.25], ["Sn", "2b", 0, 0, 0], ["Sb", "2d", "2/3", "1/3", 0.25], ["O", "12i", 0, 0.3425, 0.6302]], "relaxed_in": "r²SCAN+U (U = 1 eV on Cr)", "starting_structure": "a calculated one from the Alexandria database"}, "values": {"refractive_index_at_long_wavelengths": 2.04, "electronic_permittivity": 4.15, "refractive_index_at_589_nm": 2.08, "refractive_index_at_589_nm_by_polarisation": {"across c": 2.12, "along c": 2.01}, "birefringence_at_long_wavelengths": 0.098, "birefringence_at_589_nm": 0.104, "abbe_number": 31, "onset_of_direct_absorption_at_1_per_μm_eV": 3.9, "onset_above_band_gap_eV": 1.03, "onset_of_direct_absorption_at_10_per_μm_eV": 4.72, "direct_absorption_at_589_nm_per_μm": 0, "efficiency_of_an_ideal_solar_cell_0.5_μm_thick_by_direct_absorption_percent": 0.6}, "ground_state": {"method": "r²SCAN+U", "program": "dft", "energy_above_hull_meV_per_atom": 56, "magnetic_order": "antiferromagnetic"}, "notes_on_the_results": {"notes": ["Every transition is moved up by 1.16 eV, which makes the least direct gap 3.13 eV, as in HSE06. The band gap in HSE06 is 2.87 eV, and without phonons nothing is absorbed between the two.", "The transition across r²SCAN+U's least direct gap is forbidden or nearly so: its Kane energy 2|p|²/m is under 0.01 eV. The first transition at that point whose mean Kane energy is 1 eV or more lies 0.76 eV higher.", "Direct absorption that is under 1 per μm, but can still matter in a thick piece, begins at the least direct gap of 3.13 eV.", "Some polarisation reaches 1 per μm at 3.89 eV, and at 4.03 eV all of them do, a spread of 0.14 eV. By axis, it is first reached at 3.98 eV across c and 3.89 eV along c.", "Up to 10 eV, the mean ε₂, smoothed by 0.1 eV, has a peak of 5.3 at 7.7 eV.", "Sunlight (AM1.5G) offers 2.6 mA/cm² above the band gap of 2.87 eV, of which a film 500 nm thick on a mirror, with no reflection at its front, absorbs 0.2 by direct transitions. With only the radiative loss of a perfect absorber with that gap, a film's efficiency would be 0.6%.", "The order of its spins splits polarisations that the given structure makes alike, so the spread of the onsets is unsure, and the birefringence may owe something to that order.", "The remaining notes are on the crystal's structure and ground state.", "The crystal lies 56 meV per atom above another structure of this formula, one from the Materials Project in space group P4_2nm."]}, "run_times": {"this_property": ["HSE06 single point with band energies (36 atoms, 16 k-points, bands at 5 k-points, spin-polarised): 1.8 min on 16 vCPUs (AMD EPYC).", "r²SCAN+U single point with independent-particle optics (36 atoms, 160 k-points, 271 bands, k·p interpolation between the k-points, spin-polarised): 3.7 min on 16 vCPUs (AMD EPYC).", "r²SCAN+U single point with independent-particle optics (36 atoms, 160 k-points, 1 k-point for the optics, 68 empty bands, spin-polarised): 70 s on 16 vCPUs (AMD EPYC).", "Together these used 1.8 vCPU-hours."]}}